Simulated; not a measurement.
{"formula": "CsYHgSe3", "space_group": "Cmcm", "property": "the band gap in LAK, TASK, mTASK or HLE17, semilocal stand-ins for a hybrid", "method": {"name": "a meta-GGA made for gaps, starting from the crystal as relaxed in r²SCAN+rVV10", "program": "VASP 6.6.1", "settings": {"functional": "LAK"}, "run_in": "LAK", "in_general": "Each meta-GGA is self-consistent on the ground state's structure and magnetic order, without spin–orbit coupling. In our tests against measured gaps, mean errors for s–p semiconductors and wide-gap insulators were: TASK +0.1 and −0.5 eV, mTASK +0.4 and +0.5, LAK −0.2 and −2.4, HLE17 −0.3 and −1.7, and r²SCAN −0.6 and −2.5. All were low for oxides with empty d shells, and TASK averaged −0.7 in oxides and fluorides. VASP gives the levels, and our own scripts find the band edges. Any check in GPAW calls Libxc through a wrapper of our own for LAK and HLE17, and makes some of its PAW files afresh."}, "structure": {"cell": {"a": 4.237, "b": 15.836, "c": 11.044}, "sites": [["Cs", "4c", 0, 0.2563, 0.25], ["Y", "4a", 0, 0, 0], ["Hg", "4c", 0, 0.549, 0.25], ["Se", "4c", 0, 0.9401, 0.25], ["Se", "8f", 0, 0.3777, 0.5401]], "relaxed_in": "r²SCAN+rVV10", "starting_structure": "a measured one from the Crystallography Open Database"}, "values": {"band_gap_in_LAK_in_eV": 2.11, "excess_of_the_least_direct_gap_over_the_band_gap_in_LAK_in_eV": 0}, "notes_on_the_results": {"notes": ["Band gap in LAK, by VASP, on the structure that r²SCAN+rVV10 gave: 2.11 eV, direct, at Γ.", "Band gap in r²SCAN+rVV10 itself, by our DFT code in the ground state: 1.84 eV, direct, at Γ."]}, "run_times": {"this_calculation": ["VASP, LAK ground state and band-edge search (12 atoms, 24 k-points): 3.9 min on 16 vCPUs (AMD EPYC)."]}}